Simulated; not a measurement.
{"formula": "CaAgSeF", "space_group": "P4/nmm", "property": "Seebeck coefficient against doping and temperature", "of": {"carriers": "holes"}, "method": {"name": "Boltzmann equation at a constant relaxation time, on HSE06's bands with spin–orbit coupling, as our own script fitted them to its levels and r²SCAN's", "program": "The DFT code and BoltzTraP2 26.3.1", "known_error": "In our only tests with gaps over 1 eV in r²SCAN, on three oxides and TiCoSb, whose gaps reach 2.2 eV, it fell short of all 14 measured coefficients, typically by a third. Our checks add no k-points between the lines that a note describes, so a value can occasionally be off by several times what they show, above all where many bands cross near an edge, as in a supercell."}, "notes": ["Each mass is that of one parabolic band with as many holes and the same conductivity or Seebeck coefficient.", "While one sign of carrier conducts, the coefficient depends on how the relaxation time changes with energy, and not on its length. The second set of values has scattering in proportion to the density of states, which in doped crystals missed measurements by more, nearly always falling short, and sometimes had the wrong sign.", "Doping only moves the Fermi level in the static crystal's bands, which is crude at 10²¹ per cm³. Phonon drag and polarons are left out, and whether the crystal can be so doped or so heated isn't calculated.", "The remaining notes are on the crystal's structure and ground state.", "r²SCAN puts Cu's and Ag's filled d levels too high, so such a compound's gap is typically 0.6 to 1.1 eV too narrow, and can close."], "caution": "Some of these results are doubtful; see the notes after them.", "values": {"net_doping_per_cm3": [1e+18, 1e+19, 1e+20, 1e+21], "seebeck_coefficient_microvolt_per_K": {"300 K": [556, 360, 185, 81], "600 K": [686, 488, 297, 133], "900 K": [745, 547, 351, 166]}, "seebeck_coefficient_with_scattering_by_density_of_states_microvolt_per_K": {"300 K": [494, 297, 113, 51], "600 K": [602, 404, 216, 93], "900 K": [675, 477, 284, 127]}, "seebeck_coefficient_by_axis_microvolt_per_K": {"a": {"300 K": [556, 360, 185, 81], "600 K": [686, 488, 297, 133], "900 K": [745, 547, 351, 166]}, "c": {"300 K": [null, null, null, null], "600 K": [null, null, null, null], "900 K": [null, null, null, null]}}, "conductivity_over_relaxation_time_1e18_per_ohm_m_s": {"300 K": [0.03, 0.29, 2.7, 24], "600 K": [0.026, 0.25, 2.5, 24], "900 K": [0.024, 0.24, 2.4, 23]}, "conductivity_over_relaxation_time_by_axis_1e18_per_ohm_m_s": {"a": {"300 K": [0.044, 0.44, 4.0, 36], "600 K": [0.038, 0.38, 3.8, 36], "900 K": [0.036, 0.36, 3.6, 34]}, "c": {"300 K": [null, null, null, null], "600 K": [null, null, null, null], "900 K": [null, null, null, null]}}, "undoped_seebeck_coefficient_microvolt_per_K": {"900 K": -566}, "undoped_seebeck_coefficient_with_scattering_by_density_of_states_microvolt_per_K": {"900 K": -1071}, "undoped_seebeck_coefficient_by_axis_microvolt_per_K": {"a": {"900 K": -419}, "c": {"900 K": -1160}}, "undoped_conductivity_over_relaxation_time_1e18_per_ohm_m_s": {"900 K": 3.6e-05}, "undoped_conductivity_over_relaxation_time_by_axis_1e18_per_ohm_m_s": {"a": {"900 K": 4.3e-05}, "c": {"900 K": 2.1e-05}}, "undoped_carriers_of_each_sign_per_cm3": {"900 K": 340000000000000.0}, "fermi_level_below_the_valence_band_top_eV": {"300 K": [-0.1, -0.04, 0.03, 0.16], "600 K": [-0.27, -0.15, -0.03, 0.14], "900 K": [-0.47, -0.29, -0.1, 0.12]}, "conductivity_mass_in_electron_masses": {"300 K": [0.95, 0.96, 1.0, 1.2], "600 K": [1.1, 1.1, 1.1, 1.2], "900 K": [1.2, 1.2, 1.2, 1.2]}, "seebeck_mass_in_electron_masses": {"300 K": [1.6, 1.6, 1.8, 2.8], "600 K": [2.2, 2.2, 2.3, 2.6], "900 K": [2.3, 2.3, 2.4, 2.4]}, "highest_power_factor_over_relaxation_time_1e10_W_per_m_K2_s": {"300 K": 16, "600 K": 42, "900 K": 63}, "doping_at_that_power_factor_per_cm3": {"300 K": 8e+20, "600 K": 9e+20, "900 K": 1e+21}, "seebeck_coefficient_at_that_power_factor_microvolt_per_K": {"300 K": 93, "600 K": 138, "900 K": 166}, "with_a_coefficient_of_at_least_100_microvolt_per_K": {"highest_power_factor_over_relaxation_time_1e10_W_per_m_K2_s": {"300 K": 16}, "doping_at_that_power_factor_per_cm3": {"300 K": 7e+20}, "seebeck_coefficient_at_that_power_factor_microvolt_per_K": {"300 K": 100}}, "gap_of_these_bands_eV": 1.95}, "structure": {"origin_choice": 2, "cell": {"a": 3.991, "c": 9.229}, "sites": [["Ag", "2a", 0.75, 0.25, 0], ["Ca", "2c", 0.25, 0.25, 0.3624], ["Se", "2c", 0.25, 0.25, 0.7899], ["F", "2b", 0.75, 0.25, 0.5]], "relaxed_in": "r²SCAN", "starting_structure": "a calculated one, made by putting other elements into a structure from the Materials Project or the Crystallography Open Database and relaxing it with the learned potential PET-OMat"}, "ground_state": {"method": "r²SCAN", "program": "dft", "energy_above_hull_meV_per_atom": 21, "magnetic_order": "none"}, "notes_on_the_results": {"notes": ["The bands are r²SCAN's, corrected by a fit to HSE06's own levels at 40 k-points. Near the edges the fit misses a point that is left out of it by about 1 meV, on average.", "The bands have a gap of 1.95 eV, against a gap of 1.48 eV in r²SCAN with spin–orbit coupling.", "Within 0.3 eV of their top, the valence bands have maxima at Γ (one valley) and at Γ (one valley, 0.19 eV lower).", "The sums count the calculated bands' states within 1.2 eV of the band edges, with BoltzTraP2's limit on the Fermi function's argument (fd._FD_XMAX) set to 60. For the second set, our script finds the mean squared velocity at each energy in bins of 0.005 meV, on up to eight randomly shifted k-meshes.", "BoltzTraP2 interpolated the bands from 653 k-points that symmetry leaves distinct, and misses further points near the edges by about 1 meV. The crystal's lattice planes lie up to 9.2 Å apart, so each k-point near a band edge was put on a line of 16 across the zone, at right angles to those planes. As a check, the sums were repeated with lines of half as many, and with a Fourier series that is smoother from one line to the next, each time with other random shifts. That changes the given tables of Seebeck coefficients and conductivities by 1% or less, with a coefficient's size taken as at least 86 μV/K and at most 500. The values along an axis are null wherever it conducts under 2% as well as the best, since the fit's errors of a few meV can exceed the bands' own dispersion along it.", "The undoped values hang on the gap, and the coefficient above all on the assumption that electrons and holes have the same relaxation time. At 900 K they hold only for a perfect crystal, since a real one's defects can outnumber so few carriers. At 300 and 600 K so few carriers cross the gap that they aren't given.", "The values without an axis are for grains of all orientations side by side. It can conduct under 5% as well along c as it does at best, so the coefficient there is of little use.", "The highest power factor is sought among the dopings of 10¹⁷ to 10²¹ per cm³ that give the coefficient the carriers' own sign, and leave the Fermi level within 0.5 eV of the gap. At 900 K it is still rising at one of those limits. At 300 K its coefficient is under 100 μV/K in size, so the carriers' own conduction of heat would leave a poor thermoelectric."]}, "run_times": {"this_property": ["r²SCAN+SOC single point with band energies, 4 runs (8 atoms, 64 k-points): from 13 s (bands at 40 k-points) to 20 s (bands at 107 k-points) on 16 vCPUs, summing to 60 s.", "r²SCAN+SOC single point with band energies, 2 runs (8 atoms, 64 k-points): 8 s (bands at 2 k-points) and 15 s (bands at 10 k-points) on 4 vCPUs (AMD EPYC).", "Gaussian-process model of a hybrid's correction to the bands, 3 runs: 1 s each on 4 vCPUs (AMD EPYC), summing to 3 s.", "HSE06+SOC single point with band energies, 2 runs (8 atoms, 36 k-points, light settings): 58 s (bands at 12 k-points) and 60 s (bands at 18 k-points) on 16 vCPUs.", "r²SCAN+SOC single point with band energies, 3 runs (8 atoms, 64 k-points): from 18 s (bands at 137 k-points) to 19 s (bands at 138 k-points) on 16 vCPUs (Intel Xeon), summing to 55 s.", "BoltzTraP2, band interpolation and Boltzmann transport, 3 runs (8 atoms, 5 bands): from 10 s to 11 s (both of those: 653 irreducible k-points) on 4 vCPUs (AMD EPYC), summing to 31 s.", "BoltzTraP2, band interpolation and search for valleys (8 atoms, 5 bands, 247 irreducible k-points): 2 s on 4 vCPUs (AMD EPYC).", "Together these used 66 vCPU-minutes."]}}